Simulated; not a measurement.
{"formula": "La2NiAs2", "space_group": "P6_3/mmc", "property": "orbital make-up of the electronic states", "method": {"name": "r²SCAN, with Löwdin's projections of the states", "program": "our DFT code", "known_error": "In our tests on 61 crystals, our DFT code and VASP agreed within 0.05 eV on a centre and 1 point on a share nine times in ten, but another choice of orbitals often changes a share by 10 to 60% of itself, and typically moves a centre by 0.1 eV, or by 0.3 for an early metal's d and 0.7 for a metal's p."}, "notes": ["Our DFT code projects the states on free atoms' orbitals, made orthogonal by Löwdin's method, and our own script averages over energy, so counts and shares are approximate.", "A shell's centre is the mean energy of the middle 80% of its filled states, over all its element's atoms, and its marks are the means around their 10% and 90% points. Its count includes its share of the bonds, so a formally empty shell has one too.", "Energies are from the Fermi level, and states are counted down to −12 eV, or −17 for La 5d, As 4s and As 4p. A shell may have gaps between its marks, so its centre is a mean and needn't be a level. Weight in a distant band can pull a mark far out, and the centre too.", "Densities of states are of both spins, and are converged to about 5%, except beside narrow peaks and in dips. Those at the Fermi level are averaged over about 0.1 eV, so beside a steep edge they take in its tail.", "The rest of the states lies in shells that aren't named, such as most elements' outer s, or in no orbital, as between the atoms. Most metals' empty p shells aren't projected on, so their neighbours' counts and shares take in part of that weight.", "The d shell of La is wide enough to take in part of the neighbours' states, so its weight in the filled states and at the Fermi level can be too high.", "The f shell of La is empty in the free atom, so its count is mixed in from other states, and its weight in the filled states and at the Fermi level depends much on the projection."], "values": {"filled_shells": {"La 5d": {"electrons_per_atom": 2.0, "centre_eV": null, "lower_mark_eV": null, "upper_mark_eV": -0.9}, "La 4f": {"electrons_per_atom": 0.2, "centre_eV": -1.64, "lower_mark_eV": -4.7, "upper_mark_eV": -0.6}, "Ni 3d": {"electrons_per_atom": 8.9, "centre_eV": -1.42, "lower_mark_eV": -2.9, "upper_mark_eV": -0.7}, "As 4s": {"electrons_per_atom": 1.5, "centre_eV": -10.48, "lower_mark_eV": -11.2, "upper_mark_eV": -9.4}, "As 4p": {"electrons_per_atom": 3.9, "centre_eV": -2.56, "lower_mark_eV": -4.3, "upper_mark_eV": -1.0}}, "states_at_the_fermi_level_per_eV_per_atom": 0.19, "mean_states_per_eV_per_atom_in_ranges_from_the_fermi_level": {"−1.5 to 0 eV": 1.09, "−0.3 to 0 eV": 0.18, "0 to 0.3 eV": 0.24, "0 to 1.5 eV": 0.45}, "shares_at_the_fermi_level_percent": {"La 5d": 51, "Ni 3d": 23, "As 4p": 15, "La 4f": 5, "the rest": 7}, "states_at_the_fermi_level_per_eV_per_atom_of_its_element": {"La 5d": 0.24, "La 4f": 0.022, "Ni 3d": 0.22, "As 4s": 0.001, "As 4p": 0.071}}, "structure": {"cell": {"a": 4.25, "c": 15.379}, "sites": [["La", "4f", "1/3", "2/3", 0.6191], ["Ni", "2b", 0, 0, 0.25], ["As", "2a", 0, 0, 0], ["As", "2c", "1/3", "2/3", 0.25]], "relaxed_in": "r²SCAN", "starting_structure": "a calculated one from the Alexandria database"}, "ground_state": {"method": "r²SCAN", "program": "our DFT code", "energy_above_hull_meV_per_atom": 49, "magnetic_order": "none"}, "notes_on_the_results": {"notes": ["Part of La 5d lies far down, among the s bands, which pull its lower mark down to −8.5 eV, and can pull its centre too, which comes out at −2.68 eV, so neither is given as a value.", "Within 1.5 eV of the Fermi level the density of states, per eV and atom and averaged over about 0.1 eV, is highest (2.67) at −1.45 eV. It stays above half of that from −1.83 to −1.32 eV, which reaches beyond those 1.5 eV. Within 1.5 eV of the Fermi level it is lowest (0.18) at −0.20 eV."]}, "run_times": {"this_property": ["Our DFT code, r²SCAN single point with density of states (10 atoms, 300 k-points, 1,620-point k-mesh for the density of states): 13 s on 16 vCPUs (AMD EPYC)."]}}